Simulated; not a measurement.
{"formula": "Ca2Ni3Ga2", "space_group": "C2/m", "property": "plasma frequency and Fermi velocity", "method": {"name": "r²SCAN", "program": "The DFT code and BoltzTraP2 26.3.1", "known_error": "In our tests on 28 metals, its plasma frequencies missed the measured ones by 13% in the median and were mostly too high, most of all in the magnets Fe and FeSn, at 1.7 and 2.6 times the measured."}, "notes": ["BoltzTraP2 interpolated the bands from 1214 irreducible k-points. The sums over the Fermi surface are at 300 K, without spin–orbit coupling. The plasma frequency is Drude's, unscreened. All electrons are taken to have one mean free path λ, which isn't calculated. Correlations that make electrons heavier are left out."], "structure": {"cell": {"a": 10.761, "b": 3.927, "c": 6.704, "beta": 117.79}, "sites": [["Ca", "4i", 0.3591, 0, 0.2536], ["Ni", "2a", 0, 0, 0], ["Ni", "4i", 0.161, 0, 0.4284], ["Ga", "4i", 0.3769, 0, 0.7873]], "relaxed_in": "r²SCAN", "starting_structure": "a calculated one from the Alexandria database"}, "values": {"plasma_frequency_eV": 4.15, "rms_fermi_velocity_1e5_m_per_s": 4.78, "resistivity_times_mean_free_path_1e-16_ohm_m2": 14.7, "lowest_plasma_frequency_eV": 2.32, "highest_plasma_frequency_eV": 5.37, "resistivity_times_mean_free_path_along_best_axis_1e-16_ohm_m2": 10.0, "resistivity_times_mean_free_path_along_worst_axis_1e-16_ohm_m2": 41.2}, "ground_state": {"method": "r²SCAN", "program": "dft", "energy_above_hull_meV_per_atom": 83, "magnetic_order": "none"}, "notes_on_the_results": {"notes": ["The plasma frequency is 5.37 eV along b, 4.18 at 13° from the normal to the ab plane and 2.32 at 13° from a, with a root mean square of 4.15. On their own k-mesh, these sums have 0.52 states per eV and atom at the Fermi level.", "The resistivity times λ is 10.0 × 10⁻¹⁶ Ω m² along b, 12.6 at 16° from the normal to the ab plane and 41.2 at 16° from a, with a harmonic mean of 14.7."]}, "run_times": {"this_property": ["r²SCAN single point with band energies, 5 runs (7 atoms, 384 k-points): from 13 s (bands at 432 k-points) to 36 s (bands at 320 k-points) on 16 vCPUs (Intel Xeon), summing to 1.9 min.", "BoltzTraP2, band interpolation and Boltzmann transport, 3 runs (7 atoms, 5 bands): from 6 s (164 irreducible k-points) to 8 s (1,214 irreducible k-points) on 4 vCPUs (Intel Xeon), summing to 20 s.", "Together these used 32 vCPU-minutes."]}}